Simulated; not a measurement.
{"formula": "Cd5TeS4", "space_group": "I-4m2", "property": "Seebeck coefficient against doping and temperature", "of": {"carriers": "holes"}, "method": {"name": "Boltzmann equation at a constant relaxation time, on HSE06's bands with spin–orbit coupling, as our own script fitted them to its levels and r²SCAN's", "program": "The DFT code and BoltzTraP2 26.3.1", "known_error": "In our tests on 16 doped crystals with gaps under 1 eV in r²SCAN, it missed 66 measured coefficients by 20 μV/K in the median, and nine in ten by under 70. Our checks add no k-points between the lines that a note describes, so a value can occasionally be off by several times what they show, above all where many bands cross near an edge, as in a supercell."}, "notes": ["Each mass is that of one parabolic band with as many holes and the same conductivity or Seebeck coefficient.", "While one sign of carrier conducts, the coefficient depends on how the relaxation time changes with energy, and not on its length. The second set of values has scattering in proportion to the density of states, which in doped crystals missed measurements by more, nearly always falling short, and sometimes had the wrong sign.", "The highest power factor is sought among the dopings of 10¹⁷ to 10²¹ per cm³ that give the coefficient the carriers' own sign, and leave the Fermi level within 0.5 eV of the gap.", "Doping only moves the Fermi level in the static crystal's bands, which is crude at 10²¹ per cm³. Phonon drag and polarons are left out, and whether the crystal can be so doped or so heated isn't calculated.", "The remaining notes are on the crystal's structure and ground state.", "Without spin–orbit coupling, a narrow gap in r²SCAN+rVV10 of a compound of Sb, Te, Hg or Tl can be too wide as well as too narrow.", "With spin–orbit coupling a gap in r²SCAN+rVV10 is usually too narrow, so it needn't be nearer the real one than the gap without."], "caution": "Some of these results are doubtful; see the notes after them.", "values": {"net_doping_per_cm3": [1e+18, 1e+19, 1e+20, 1e+21], "seebeck_coefficient_microvolt_per_K": {"300 K": [482, 290, 160, 65], "600 K": [649, 452, 271, 92], "900 K": [700, 504, 309, 111]}, "seebeck_coefficient_with_scattering_by_density_of_states_microvolt_per_K": {"300 K": [420, 226, 56, 86], "600 K": [542, 346, 172, 101], "900 K": [583, 434, 250, 115]}, "seebeck_coefficient_by_axis_microvolt_per_K": {"a": {"300 K": [482, 290, 160, 65], "600 K": [649, 453, 271, 92], "900 K": [701, 504, 309, 111]}, "c": {"300 K": [null, null, null, null], "600 K": [null, null, null, null], "900 K": [null, null, null, null]}}, "conductivity_over_relaxation_time_1e18_per_ohm_m_s": {"300 K": [0.043, 0.42, 3.6, 37], "600 K": [0.037, 0.37, 3.6, 35], "900 K": [0.035, 0.35, 3.5, 33]}, "conductivity_over_relaxation_time_by_axis_1e18_per_ohm_m_s": {"a": {"300 K": [0.065, 0.63, 5.5, 55], "600 K": [0.056, 0.55, 5.4, 52], "900 K": [0.053, 0.53, 5.2, 49]}, "c": {"300 K": [null, null, null, null], "600 K": [null, null, null, null], "900 K": [null, null, null, null]}}, "undoped_seebeck_coefficient_microvolt_per_K": {"600 K": -635, "900 K": -413}, "undoped_seebeck_coefficient_with_scattering_by_density_of_states_microvolt_per_K": {"600 K": -1013, "900 K": -673}, "undoped_seebeck_coefficient_by_axis_microvolt_per_K": {"a": {"600 K": -461, "900 K": -285}, "c": {"600 K": -1091, "900 K": -748}}, "undoped_conductivity_over_relaxation_time_1e18_per_ohm_m_s": {"600 K": 3.3e-05, "900 K": 0.0032}, "undoped_conductivity_over_relaxation_time_by_axis_1e18_per_ohm_m_s": {"a": {"600 K": 3.6e-05, "900 K": 0.0035}, "c": {"600 K": 2.7e-05, "900 K": 0.0027}}, "undoped_carriers_of_each_sign_per_cm3": {"600 K": 160000000000000.0, "900 K": 1.7e+16}, "fermi_level_below_the_valence_band_top_eV": {"300 K": [-0.08, -0.02, 0.07, 0.21], "600 K": [-0.23, -0.11, 0.02, 0.21], "900 K": [-0.41, -0.24, -0.05, 0.2]}, "conductivity_mass_in_electron_masses": {"300 K": [0.65, 0.67, 0.77, 0.77], "600 K": [0.76, 0.76, 0.78, 0.81], "900 K": [0.8, 0.8, 0.81, 0.86]}, "seebeck_mass_in_electron_masses": {"300 K": [0.92, 0.94, 1.4, 2.2], "600 K": [1.7, 1.7, 1.9, 1.6], "900 K": [1.7, 1.7, 1.7, 1.4]}, "highest_power_factor_over_relaxation_time_1e10_W_per_m_K2_s": {"300 K": 26, "600 K": 42, "900 K": 52}, "doping_at_that_power_factor_per_cm3": {"300 K": 5e+20, "600 K": 5e+20, "900 K": 5e+20}, "seebeck_coefficient_at_that_power_factor_microvolt_per_K": {"300 K": 124, "600 K": 160, "900 K": 177}, "gap_of_these_bands_eV": 1.21}, "structure": {"cell": {"a": 4.256, "c": 29.538}, "sites": [["Cd", "2a", 0, 0, 0], ["Cd", "4e", 0, 0, 0.1896], ["Cd", "4e", 0, 0, 0.4056], ["Te", "2c", 0, 0.5, 0.25], ["S", "4f", 0, 0.5, 0.0472], ["S", "4f", 0, 0.5, 0.6418]], "relaxed_in": "r²SCAN+rVV10", "starting_structure": "a calculated one from the Materials Project"}, "ground_state": {"method": "r²SCAN+rVV10", "program": "dft", "energy_above_hull_meV_per_atom": 23, "magnetic_order": "none"}, "notes_on_the_results": {"notes": ["The bands are r²SCAN's, corrected by a fit to HSE06's own levels at 36 k-points. Near the edges the fit misses a point that is left out of it by about 1 meV, on average.", "The bands have a gap of 1.21 eV, against a gap of 0.80 eV in r²SCAN with spin–orbit coupling.", "The sums count the calculated bands' states within 1.2 eV of the band edges, with BoltzTraP2's limit on the Fermi function's argument (fd._FD_XMAX) set to 60. For the second set, our script finds the mean squared velocity at each energy in bins of 0.005 meV, on up to eight randomly shifted k-meshes.", "BoltzTraP2 interpolated the bands from 582 k-points that symmetry leaves distinct, and misses further points near the edges by about 1 meV. The crystal's lattice planes lie up to 14.8 Å apart, so each k-point near a band edge was put on a line of 16 across the zone, at right angles to those planes. As a check, the sums were repeated with lines of half as many, and with a Fourier series that is smoother from one line to the next, each time with other random shifts. That changes the given tables of Seebeck coefficients and conductivities by 2% or less, with a coefficient's size taken as at least 86 μV/K and at most 500. The values along an axis are null wherever it conducts under 2% as well as the best, since the fit's errors of a few meV can exceed the bands' own dispersion along it.", "At 900 K and light doping, the undoped crystal's own electrons and holes shrink the second set's values. Those values then hang on the gap.", "The undoped values hang on the gap, and the coefficient above all on the assumption that electrons and holes have the same relaxation time. At 600 and 900 K they hold only for a perfect crystal, since a real one's defects can outnumber so few carriers. At 300 K so few carriers cross the gap that they aren't given.", "The values without an axis are for grains of all orientations side by side. It can conduct under 5% as well along c as it does at best, so the coefficient there is of little use, and a few carriers of the other sign can set it.", "The remaining notes are on the crystal's structure and ground state.", "Learned potentials relaxed some other structures of this formula and put them higher, and DFT didn't calculate them, so one may still be lower."]}, "run_times": {"this_property": ["r²SCAN single point, 2 runs (10 atoms): 16 s (49 k-points) and 19 s (144 k-points) on 4 vCPUs.", "r²SCAN single point with band energies, 2 runs (10 atoms, 100 k-points): 25 s (bands at 16 k-points) and 37 s (bands at 75 k-points) on 4 vCPUs (AMD EPYC).", "r²SCAN+SOC single point with band energies, 10 runs (10 atoms, 81 k-points): from 18 s (bands at 12 k-points) to 2.0 min (bands at 86 k-points) on 16 vCPUs, summing to 9.8 min.", "Gaussian-process model of a hybrid's correction to the bands, 3 runs: 2 s each on 4 vCPUs (Intel Xeon), summing to 6 s.", "HSE06+SOC single point with band energies, 3 runs (10 atoms, 25 k-points, light settings): from 1.9 min (bands at 9 k-points) to 2.4 min (bands at 12 k-points) on 32 vCPUs (AMD EPYC), summing to 6.4 min.", "BoltzTraP2, band interpolation and Boltzmann transport, 3 runs (10 atoms, 10 bands): from 19 s to 23 s (both of those: 582 irreducible k-points) on 4 vCPUs (AMD EPYC), summing to 62 s.", "Together these used 6.2 vCPU-hours."]}}